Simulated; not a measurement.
{"formula": "Li2V2SeS3", "space_group": "P3m1", "property": "altermagnetism and spin splitting", "method": {"name": "r²SCAN", "program": "dft", "known_error": "Its classing of a given order agreed with a second analysis for all 137 antiferromagnets in our tests, so it is as sure as the calculated order and structure."}, "notes": ["The remaining notes are on the crystal's structure and ground state.", "A non-collinear magnetic order, of which none was calculated, may be lower.", "r²SCAN can choose the wrong magnetic order, or give one to a crystal that really has none."], "caution": "The crystal's structure or ground state is in some doubt; see the notes after the results.", "structure": {"cell": {"a": 3.356, "c": 12.825}, "sites": [["Li", "1a", 0, 0, 0], ["Li", "1a", 0, 0, 0.4897], ["V", "1a", 0, 0, 0.2425], ["V", "1a", 0, 0, 0.7302], ["Se", "1b", "1/3", "2/3", 0.8553], ["S", "1b", "1/3", "2/3", 0.618], ["S", "1c", "2/3", "1/3", 0.1283], ["S", "1c", "2/3", "1/3", 0.3561]], "relaxed_in": "r²SCAN", "starting_structure": "a calculated one from the Open Quantum Materials Database"}, "values": {"is_altermagnet": false, "largest_spin_moment_within_a_sphere_μB": 1.32}, "ground_state": {"method": "r²SCAN", "program": "dft", "energy_above_hull_meV_per_atom": null, "magnetic_order": "antiferromagnetic"}, "notes_on_the_results": {"notes": ["In the calculated order, spins are opposed in 2/3 of the V1–V1 pairs at 3.36 Å and in 2/3 of the V2–V2 pairs at 3.36 Å. An element's sites are numbered as they come in the structure. The real crystal's pattern can be another.", "It isn't an altermagnet, since a translation takes one spin's atoms to the other's, which makes the two spins' bands the same at every k-point. None of the orders that were searched is one.", "The remaining notes are on the crystal's structure and ground state.", "In its magnetic order, a distortion shifts atoms by up to 0.01 Å, which is averaged out in the structure that is given.", "Calculated moments can open a gap as narrow as this crystal's in one that is really a metal, as r²SCAN's do in TaSe₂, though a real gap may also be wider."]}}